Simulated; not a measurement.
{"formula": "MnAu3Al2", "space_group": "Cmmm", "property": "Mössbauer parameters", "of": {"nucleus": "197Au"}, "method": {"name": "r²SCAN", "program": "dft", "known_error": "Those of linear gold(I) were 11 to 38% too small, and those of square-planar gold(III) up to 1.9 mm/s off, most of all where the measured one is near zero. These runs use the DFT code's usual PAW data, as the ground state did."}, "notes": ["The hyperfine field rests on the calculated magnetic order, leaves out its orbital and dipolar parts, which can be as large, and isn't given as a value. It has hardly been tested at this nucleus, and may be several times off.", "Spin–orbit coupling is left out, which can move the gradients at and beside Au. In our tests it moved some heavy elements' by next to nothing, and Bi's in Bi₂Se₃ by over half.", "The gradients are those of the magnetic state, whose order, uneven filling of the orbitals or slight distortion can give a site a gradient or an asymmetry that the structure's symmetry forbids.", "The line was fitted to shifts from −1.47 to +2.45 mm/s, so one outside that range may be further off.", "The remaining notes are on the crystal's structure and ground state.", "r²SCAN can give a metal moments that are too large, or that the real one lacks, and can choose the wrong order."], "structure": {"cell": {"a": 4.345, "b": 13.069, "c": 6.821}, "sites": [["Mn", "4i", 0, 0.172, 0], ["Au", "4k", 0, 0, 0.2381], ["Au", "8n", 0, 0.3341, 0.2673], ["Al", "2b", 0.5, 0, 0], ["Al", "2c", 0.5, 0, 0.5], ["Al", "4j", 0, 0.161, 0.5]], "relaxed_in": "r²SCAN", "starting_structure": "a calculated one from the Alexandria database"}, "values": {"sites": {"Au1": {"isomer_shift_mm_per_s": null, "quadrupole_splitting_mm_per_s": -0.44, "Vzz_1e21_V_per_m2": -4.13, "asymmetry": 0.22, "Vzz_axis": "along b", "contact_hyperfine_field_T": null}, "Au2": {"isomer_shift_mm_per_s": null, "quadrupole_splitting_mm_per_s": 0.59, "Vzz_1e21_V_per_m2": 5.2, "asymmetry": 0.65, "Vzz_axis": "towards a neighbouring Al", "contact_hyperfine_field_T": null}}}, "ground_state": {"method": "r²SCAN", "program": "dft", "energy_above_hull_meV_per_atom": 68, "magnetic_order": "antiferromagnetic"}, "notes_on_the_results": {"notes": ["The parameters are for atoms at rest. Velocities are for the γ ray of 77.3 keV. The splitting has the sign of eQVzz, for the ground level's tabulated quadrupole moment Q of +547 mb (Stone, IAEA, INDC(NDS)-0833, 2021). A site's number counts its element's sites in the structure's order.", "At Au1 the isomer shift comes out as +3.35 mm/s.", "At Au1 the calculation gives a contact hyperfine field of zero.", "At Au2 the isomer shift comes out as +3.26 mm/s.", "At Au2 the calculation gives a contact hyperfine field of size 134.6 T.", "By Löwdin's projections in the DFT code, Au1's d orbitals hold 9.62 electrons, and dxy + dx²−y² − (dxz + dyz)/2 − dz² is −0.04, with z along the axis of Vzz; Au2's d orbitals hold 9.63 electrons, and dxy + dx²−y² − (dxz + dyz)/2 − dz² is +0.01, with z along the axis of Vzz. These counts move charge from anions to cations, so they compare only between sites with like neighbours, and to about 0.03 electron. A positive imbalance makes Vzz more positive, but uneven p orbitals, which aren't counted, often outweigh it.", "The isomer shift is against a source in Pt, from the density at the nucleus by a straight line that is fitted to the measured shifts of 12 sites. It misses those by nearly a fifth of their range, so the shift isn't given as a value."]}, "run_times": {"this_property": ["r²SCAN single point with electric field gradients (24 atoms, 480 k-points, spin-polarised): 1.8 min on 16 vCPUs (Intel Xeon).", "r²SCAN single point with electric field gradients on a coarser k-mesh as a check (24 atoms, 240 k-points, spin-polarised): 88 s on 16 vCPUs (Intel Xeon).", "r²SCAN single point (24 atoms, 240 k-points, spin-polarised): 49 s on 16 vCPUs (AMD EPYC).", "Together these used 65 vCPU-minutes."]}}